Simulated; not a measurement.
{"formula": "La2AgPdO6", "space_group": "P-1", "property": "relaxed structure and formation energy", "method": {"name": "r²SCAN", "program": "dft", "known_error": "On oxides and halides in our tests, it missed measured formation enthalpies by 0.07 eV per atom and volumes by 1% on average. Its competing phases and elements may have used any of our builds. Put on one zero, their energies agreed within 0.13 meV per atom in nine of ten, but about one magnetic run in fifty ended in another state."}, "notes": ["A learned potential took the relaxation's first steps, and DFT finished it. No distortion of lower symmetry was looked for, except any that an order of spins or orbitals brings, so the crystal may be unstable against one.", "The hull is built from a list of measured and predicted phases of these elements, in the same method. Most of those were relaxed by a learned potential and then loosely by DFT, which in a few left the potential's cell as it was.", "In our tests the cohesive energies of 22 transition metals missed by 0.4 eV per atom on average, and a compound carries its elements' errors in proportion.", "A label such as Ag1 counts that element's sites, in the structure's order.", "r²SCAN can choose the wrong magnetic order, or give one to a crystal that really has none."], "caution": "Some of these results are doubtful; see the notes after them.", "values": {"formation_energy_eV_per_atom": -2.083, "energy_above_hull_meV_per_atom": 14, "cohesive_energy_eV_per_atom": 5.27, "band_gap_eV": 0.2, "gap_is_direct": false, "least_direct_gap_eV": 0.46, "density_g_per_cm3": 7.24, "volume_Å3_per_atom": 13.48, "magnetic_order": "ferromagnetic", "kind_of_order_is_decided_in_this_method": true, "net_moment_μB_per_formula_unit": 1.0, "dimensions_of_bonding": 3, "is_polar": false, "nearest_neighbours_Å": {"Pd–O": 2.01, "Ag–O": 2.12, "La–O": 2.4}, "neighbours": {"Ag1": "6 O (2 at 2.14, 2 at 2.21 and 2 at 2.47 Å) [AgO₆ octahedron, uneven bonds, angles 83 to 97°]", "Ag2": "6 O (2 at 2.12, 2 at 2.22 and 2 at 2.50 Å) [AgO₆ octahedron, uneven bonds, angles 84 to 96°]", "La1 and La2": "8 O at 2.40 to 2.84 Å [1 more O at 3.43 Å]", "Pd1 and Pd2": "6 O at 2.01 to 2.04 Å [PdO₆ octahedron, angles 87 to 93°]", "O1 and O6": "1 Pd at 2.01 Å, 1 Ag at 2.12 to 2.14 Å (Pd–O–Ag 140 to 142°) and 2 La at 2.41 to 2.50 Å", "O2 and O3": "1 Pd at 2.02 to 2.03 Å, 3 La at 2.40 to 2.75 Å and 1 Ag at 2.47 to 2.50 Å", "O4 and O5": "1 Pd at 2.03 to 2.04 Å, 1 Ag at 2.21 to 2.22 Å and 3 La (1 at 2.42 to 2.47 and 2 at 2.72 to 2.84 Å)"}, "shortest_distances_of_other_pairs_Å": {"Ag–La": 3.26, "La–Pd": 3.27, "La–La": 3.86, "Ag–Pd": 3.9}, "lowest_mixture_of_other_formulas": [{"formula": "LaAgPdO4", "space_group": "C2/c", "share_of_atoms": 0.7, "formation_energy_eV_per_atom": -1.65, "structure_is_from": "our own calculations"}, {"formula": "La2O2(O2)", "space_group": "C2/m", "share_of_atoms": 0.3, "formation_energy_eV_per_atom": -3.141, "structure_is_by_analogy": true}], "energy_above_that_mixture_meV_per_atom": 14}, "structure": {"cell": {"a": 5.66, "b": 6.126, "c": 7.798, "alpha": 90.19, "beta": 90.59, "gamma": 94.18}, "sites": [["Ag", "1a", 0, 0, 0], ["Ag", "1h", 0.5, 0.5, 0.5], ["La", "2i", 0.0101, 0.4295, 0.2493], ["La", "2i", 0.4717, 0.9262, 0.2505], ["Pd", "1b", 0, 0, 0.5], ["Pd", "1e", 0.5, 0.5, 0], ["O", "2i", 0.1129, 0.9587, 0.7419], ["O", "2i", 0.1565, 0.7225, 0.4406], ["O", "2i", 0.2132, 0.6675, 0.0465], ["O", "2i", 0.3088, 0.1766, 0.4515], ["O", "2i", 0.3262, 0.2074, 0.0583], ["O", "2i", 0.3884, 0.451, 0.757]], "relaxed_in": "r²SCAN", "before_relaxation": {"source": "a guess, made by putting other elements into another crystal's structure, and relaxing or resizing it with learned potentials", "space_group": "P2_1/c", "cell": {"a": 5.603, "b": 6.048, "c": 9.628, "beta": 125.11}, "sites": [["Ag", "2a", 0, 0, 0], ["La", "4e", 0.2291, 0.0741, 0.7495], ["Pd", "2d", 0.5, 0, 0.5], ["O", "4e", 0.153, 0.1759, 0.451], ["O", "4e", 0.2729, 0.712, 0.4435], ["O", "4e", 0.3681, 0.0379, 0.2592]]}}, "notes_on_the_results": {"notes": ["The crystal's relaxation began in space group P2_1/c with 20 atoms in the primitive cell, and didn't keep that symmetry.", "Through its 6 O, each Ag shares faces with 2 La, edges with 4 La, and corners with 2 La and 6 Pd. Through its 8 O, each La shares faces with 1 Ag and 1 Pd, edges with 2 Ag, 4 La and 2 Pd, and corners with 1 Ag, 6 La and 1 Pd. Through its 6 O, each Pd shares faces with 2 La, edges with 4 La, and corners with 6 Ag and 2 La.", "The formation energy is relative to fcc Ag, double hcp La, fcc Pd (ferromagnetic in r²SCAN, unlike the real metal; the moments lower that metal by about 10 meV per Pd atom) and O₂ molecules.", "Another structure of this formula, one built by analogy with a form of La₂CdPdO₆, in space group P2_1/c, lies 3 meV per atom above the crystal, which counts as a tie, and has nearly the same volume.", "The band gap runs from the top of the valence bands at the zone-boundary point k = (0.5, 0, −0.5) in the majority spin to the bottom of the conduction bands at a point near k = (−0.25, 0.3, 0.04) in the other. The least direct gap within one spin lies at the zone-boundary point k = (0.5, −0.5, 0). Here k is in the reciprocal axes of the conventional cell.", "Without a U, the gap in r²SCAN of a compound with moments on an open d shell can be several times too narrow."]}, "run_times": {"relaxation_and_ground_state": ["The learned potential PET-MAD, first guess at the structure, which DFT may not use (20 atoms): 15 s on 4 vCPUs (Intel Xeon).", "r²SCAN single point, 2 runs (20 atoms): 18 s (72 k-points, light settings) and 27 s (36 k-points, spin-polarised) on 4 vCPUs (AMD EPYC).", "r²SCAN single point, 23 runs (spin-polarised): from 9 s (20 atoms, 72 k-points, light settings) to 69 s (80 atoms, 24 k-points, light settings) on 16 vCPUs (AMD EPYC), summing to 10 min.", "r²SCAN relaxation, 2 runs (spin-polarised): 44 s (20 atoms, 150 k-points, 7 steps) and 2.5 min (40 atoms, 84 k-points, 10 steps) on 16 vCPUs (AMD EPYC).", "r²SCAN single point with band energies, 3 runs (20 atoms, 144 k-points, spin-polarised): from 27 s (bands at 30 k-points) to 59 s (bands at 263 k-points) on 16 vCPUs (AMD EPYC), summing to 2.1 min.", "Together these used 4.2 vCPU-hours."]}}